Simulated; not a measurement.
{"formula": "CdAlSbTe", "space_group": "R3m", "property": "point defect", "of": {"defect": "Te vacancy"}, "method": {"name": "HSE06 supercell at one k-point, with the atoms held where r²SCAN+rVV10 left them after a search in PBEsol, and corrected for its size", "program": "VASP 6.6.1, with our DFT code for the band gap and the permittivities, and pydefect 0.10.1 for the correction", "known_error": "Seven anion vacancies' levels were 0.5 eV from measured ones on average."}, "notes": ["Charges from +2 to −4 were calculated, in a supercell of 48 atoms whose images lie 11.8 Å apart. There, at one mean-value k-point, away from Γ, VASP relaxed 21 defect structures with PBEsol, and then, with r²SCAN+rVV10, the best at each charge that the defect held. A relaxation stops, often at its first step in the second functional, once it is predicted to gain under 4 meV more in the first or 8 meV in the second, and that gain is counted. One that runs out of steps may have up to 50 meV left. The size correction (after Kumagai and Oba) uses a static permittivity of 11.0 to 11.6 by axis.", "Only the nearest neighbours are listed, so longer bonds may be left out.", "The remaining notes are on the crystal's structure and ground state.", "The gap in r²SCAN+rVV10 is typically 20 to 30% too narrow, by our tests.", "With spin–orbit coupling a gap in r²SCAN+rVV10 is usually too narrow, so it needn't be nearer the real one than the gap without."], "structure": {"cell": {"a": 4.44, "c": 22.177}, "sites": [["Cd", "3a", 0, 0, 0], ["Al", "3a", 0, 0, 0.4946], ["Sb", "3a", 0, 0, 0.1249], ["Te", "3a", 0, 0, 0.614]], "relaxed_in": "r²SCAN+rVV10", "starting_structure": "a calculated one from the Materials Project"}, "values": {"host_band_gap_eV": 1.78, "stable_charges": [2, 0, -2], "further_charges_may_be_stable": true, "transition_levels": [{"charges": "+2/0", "above_valence_band_eV": 0.48, "below_conduction_band_eV": 1.29}, {"charges": "0/-2", "above_valence_band_eV": 1.43, "below_conduction_band_eV": 0.35}]}, "ground_state": {"method": "r²SCAN+rVV10", "program": "our DFT code", "energy_above_hull_meV_per_atom": 15, "magnetic_order": "none"}, "notes_on_the_results": {"notes": ["VASP then ran HSE06 on five of the defect's structures and on the perfect cell, with the atoms held. Those are the states that were stable in r²SCAN or might become so, and the hybrid hasn't tested any other charge. The valence-band top is the perfect cell's highest level, moved by r²SCAN's step from its k-point to the true top, and the gap of 1.8 eV is HSE06's by our DFT code. These values leave out spin–orbit coupling, which narrows the ground state's gap by 0.23 eV.", "As the Fermi level rises through the gap, the defect's charge goes from +2 to 0, then −2. (+2/0) lies 0.48 eV above the valence-band top and 1.29 eV below the conduction-band bottom. It takes more than one electron at once (negative U), and there the charge +1 lies 0.47 eV higher. (0/−2) lies 1.43 eV above the valence-band top and 0.35 eV below the conduction-band bottom. It takes more than one electron at once, but there the charge −1 lies 0.09 eV higher, so near that a negative U isn't shown.", "Counting from the valence-band top, the study from r²SCAN+rVV10's energies, in the same gap, has (+2/0) at 0.22 eV; (0/−2) at 1.31 eV.", "At a charge of +2, its nearest Al (at first 2.65 Å away) moves about 0.55 Å outwards, and its 3 nearest Cd (at first 2.82 Å away) move about 0.45 Å outwards. At a charge of 0, its nearest Al (at first 2.65 Å away) moves about 0.3 Å outwards, and its 3 nearest Cd (at first 2.82 Å away) move about 0.75 Å inwards. At a charge of −2, one Cd atom nearby moves 1.7 Å towards the site, and then has 1 Al at 2.70 Å, 2 Te at 3.04 to 3.10 Å and 2 Cd at 3.08 to 3.21 Å, while one other Cd atom moves 0.9 Å towards the site."]}, "run_times": {"this_property": ["Our DFT code, r²SCAN single point, 2 runs (4 atoms): 2 s (75 k-points) and 7 s (338 k-points) on 4 vCPUs.", "Our DFT code, r²SCAN single point with band energies, 3 runs (4 atoms): from 3 s (75 k-points, bands at 3 k-points) to 14 s (196 k-points, bands at 4 k-points) on 4 vCPUs (AMD EPYC), summing to 23 s.", "Our DFT code, HSE06 single point with band energies (4 atoms, 75 k-points, bands at 1 k-point): 25 s on 16 vCPUs (AMD EPYC).", "Our DFT code, r²SCAN DFPT Γ-point phonons, permittivity and Born charges with their ground state (4 atoms, 108 k-points, 432-point k-mesh for the density and further k-points of its own for the field's response): 3.5 min on 4 vCPUs (Intel Xeon).", "pydefect, finite-size charge corrections, 27 runs: 2 to 3 s each on 4 vCPUs, summing to 61 s.", "Its runs, timed or not, include those on the perfect crystal, and the semilocal search for the defect's structures."]}}